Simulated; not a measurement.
{"formula": "C7H5CdN3S2", "space_group": "P2_1/c", "property": "effective masses", "method": {"name": "r²SCAN+rVV10 without spin–orbit coupling or phonons, as the bare bands' conductivity masses, averaged over each edge's carriers at 300 K", "program": "The DFT code and BoltzTraP2 26.3.1"}, "notes": ["A carrier's mass is the harmonic mean over directions.", "The distance to the next band is the least at one k-point, among the states within 0.1 eV of the edge.", "A density-of-states mass gives the effective density of states at 300 K, and can lie under the conductivity mass where a band isn't parabolic.", "Coordinates of k are in the reciprocal axes of the conventional cell.", "The remaining notes are on the crystal's structure and ground state.", "The gap in r²SCAN+rVV10 is typically 20 to 30% too narrow, by our tests."], "caution": "Some of these results are doubtful; see the notes after them.", "structure": {"cell": {"a": 5.938, "b": 12.078, "c": 13.427, "beta": 102.74}, "sites": [["Cd", "4e", 0.1279, 0.1579, 0.0233], ["C", "4e", 0.0401, 0.0248, 0.6661], ["C", "4e", 0.1666, 0.6483, 0.1126], ["C", "4e", 0.1837, 0.0046, 0.382], ["C", "4e", 0.2184, 0.5486, 0.1637], ["C", "4e", 0.2205, 0.1061, 0.4306], ["C", "4e", 0.3202, 0.7177, 0.3644], ["C", "4e", 0.4438, 0.5818, 0.5932], ["N", "4e", 0.0485, 0.1767, 0.4338], ["N", "4e", 0.1486, 0.6934, 0.3883], ["N", "4e", 0.3806, 0.1098, 0.9243], ["H", "4e", 0.0737, 0.1032, 0.7057], ["H", "4e", 0.3008, 0.7083, 0.1093], ["H", "4e", 0.3276, 0.5501, 0.8807], ["H", "4e", 0.3949, 0.5302, 0.2018], ["H", "4e", 0.3922, 0.1326, 0.4693], ["S", "4e", 0.2014, 0.5446, 0.6233], ["S", "4e", 0.4451, 0.2465, 0.6719]], "relaxed_in": "r²SCAN+rVV10", "starting_structure": "a measured one from the Crystallography Open Database"}, "values": {"electron_mass_mₑ": 27, "electron_masses_by_direction_mₑ": {"at 18° from the normal to the bc plane": 16, "at 18° from c": 39, "along b": 43}, "electron_density_of_states_mass_mₑ": 16, "effective_density_of_conduction_states_at_300_K_per_cm3": 1.7e+21, "conduction_bottom_at": "zone-boundary point k = (0.5, 0, 0)", "distance_to_the_next_conduction_band_eV": 0.0, "hole_mass_mₑ": 7.8, "hole_masses_by_direction_mₑ": {"along b": 4.9, "at 25° from the normal to the bc plane": 7.4, "at 4° from [10−1]": 23}, "hole_density_of_states_mass_mₑ": 9.5, "effective_density_of_valence_states_at_300_K_per_cm3": 7.4e+20, "valence_top_at": "near k = (0.5, 0.3, 0)", "distance_to_the_next_valence_band_eV": 0.0}, "ground_state": {"method": "r²SCAN+rVV10", "program": "dft", "energy_above_hull_meV_per_atom": 251, "magnetic_order": "none"}, "notes_on_the_results": {"notes": ["The conduction band comes within 0.02 eV of its bottom at a point near k = (0.5, 0.3, 0) too."], "on_the_method": {"known_error": "We have no test on bands as narrow as its electrons' and holes', whose masses depend strongly on the functional, and whose real carriers often hop as small polarons."}}, "run_times": {"this_property": ["r²SCAN+rVV10 single point with band energies, 6 runs (72 atoms, 12 k-points): from 12 s (bands at 2 k-points) to 2.7 min (bands at 320 k-points) on 16 vCPUs (AMD EPYC), summing to 8.9 min.", "BoltzTraP2, band interpolation and Boltzmann transport (72 atoms, 14 bands, 433 irreducible k-points): 5 s on 4 vCPUs (AMD EPYC).", "Together these used 2.4 vCPU-hours."]}}